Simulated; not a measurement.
{"material": "Ge/Si₀.₈₇₅Sn₀.₁₂₅ on Ge(001)", "family": "junctions of silicon, germanium and tin", "design": {"substrate": "Ge", "face": "001", "first": "Ge", "second": "Si0.875Sn0.125"}, "junction": "Ge/Si₀.₈₇₅Sn₀.₁₂₅ on Ge(001)", "substrate": "Ge", "face": "001", "method": "VASP 6.6.1, with our DFT code for larger cells. Each layer is strained to the substrate's lattice and relaxed in r²SCAN+rVV10. Its band edges are HSE06's, plus the shift that spin–orbit coupling gives the valence edge in r²SCAN. A superlattice of the two, relaxed in r²SCAN, lines them up. An alloy's conduction edge is the centre of its lowest unfolded valley. An alloy's valence edge comes from the centre of its cell's three top levels, split again by the standard three-band formula, with its parents' calculated splitting under this strain and the cell's own strength of spin–orbit coupling. For the second layer, our DFT code then relaxed the small cell and several random ones of 256 atoms in r²SCAN+rVV10, under the same strain, and calculated their levels in HSE06. The random cells' mean edges take the place of the small cell's. They are lined up with that cell by the mean potential at their atoms. The two programs' energies are matched at the small cell's highest filled and lowest empty levels, and our DFT code's unfolded weights are scaled to match VASP's in the small cell. The superlattice, the spin–orbit shift and the structures that are shown are the small cell's. In each random cell, the top levels that the strain leaves within 0.1 eV of the highest are averaged and split again, and a valley's centre leaves out levels over 1 eV above its median.", "check_against_measurements": {"summary": "Against 19 measured junctions on (001), the barrier for holes missed by 0.10 eV on average, which passed narrowly. Most were measured by only one laboratory each, 17 have pure silicon as one side, and only three differ in tin, by up to 10%. The four barriers for electrons all join silicon to alloys with at most 35% germanium, so those in germanium-rich or tin alloys are unchecked, as are junctions of germanium with its tin alloys, the (110) face and the gaps.", "properties": {"barrier for holes": {"bar": "met", "least_change_taken_as_resolved": "0.2 eV"}, "barrier for electrons": {"bar": "missed, with only four measured junctions against the six needed, though those were 0.05 eV off on average", "least_change_taken_as_resolved": "0.2 eV"}}}, "limits": "The atoms are at rest and the interfaces abrupt. Each layer is taken as coherent and uniform, whether or not it could be grown so. This method's gaps are mostly too small, by up to about 0.3 eV in cubic III–V compounds, 0.5 in cubic II–VI ones and 0.9 in ZnO, so it can close a narrow gap that is really open. The random cells' standard errors are only from the scatter between them, and their edges aren't known to have converged with their size. A widely spread valley's centre is only a rough stand-in for a band edge, since real states lie below it. It depends a little on how the two programs' energies are matched, and on how far up its levels are counted. Alloys of very unlike anions can have partly localised states above their valence edge. The check against measurements was made without the larger cells, so it doesn't test that step.", "definition": "A barrier is the step in energy that a carrier meets in passing from the first layer into the second, as the mean of the superlattice's two interfaces. For electrons it is the second layer's conduction edge less the first's, and for holes the first layer's valence edge less the second's.", "barriers_eV": {"HSE06": {"electrons": -0.447, "holes": 0.395}, "HSE06 with spin–orbit coupling": {"electrons": -0.447, "holes": 0.464}}, "alignment_as_calculated": "of type II, with electrons in the second layer and holes in the first, whose edges lie 0.27 eV apart", "first_layer": {"material": "Ge", "cell": "four atoms", "unstrained_a_by_Vegards_law_A": 5.65, "mean_strain_in_plane_percent": 0.0, "strain_along_growth_axis_percent": 0.0, "mean_tensile_stress_in_plane_GPa": -0.0, "mean_bond_lengths_A": {"Ge–Ge": 2.447}, "band_gap_eV": {"HSE06": 0.812, "HSE06 with spin–orbit coupling": 0.716}, "HSE06_valleys_above_conduction_edge_eV": {"L": [-0.0, -0.0, 0.0, 0.0], "Γ": [0.09], "Δ": [0.24, 0.24, 0.24], "X": [0.44, 0.44, 0.44]}, "r2SCAN_splitting_of_top_two_valence_bands_eV": 0.0, "structure_before_relaxing": {"cell_A": [[3.995, 0.0, 0.0], [0.0, 3.995, 0.0], [0.0, 0.0, 5.65]], "symbols": ["Ge", "Ge", "Ge", "Ge"], "positions_A": [[0.0, 0.0, 0.706], [1.998, 0.0, 2.119], [1.998, 1.998, 3.531], [0.0, 1.998, 4.944]]}, "structure_after_relaxing": {"cell_A": [[3.995, 0.0, 0.0], [0.0, 3.995, 0.0], [0.0, 0.0, 5.65]], "symbols": ["Ge", "Ge", "Ge", "Ge"], "positions_A": [[0.0, 0.0, 0.706], [1.998, 0.0, 2.119], [1.998, 1.998, 3.531], [0.0, 1.998, 4.944]]}}, "second_layer": {"material": "Si0.875Sn0.125", "cell": "one special quasirandom structure of 32 atoms, and 4 random cells of 256 for its edges", "unstrained_a_by_Vegards_law_A": 5.569, "mean_strain_in_plane_percent": 1.45, "strain_along_growth_axis_percent": -1.25, "mean_tensile_stress_in_plane_GPa": 2.4, "mean_bond_lengths_A": {"Si–Si": 2.387, "Si–Sn": 2.549, "Sn–Sn": 2.704}, "band_gap_eV": {"HSE06": 0.76, "HSE06 with spin–orbit coupling": 0.733}, "standard_errors_of_the_random_cells_mean_eV": {"valence_edge": 0.008, "conduction_edge": 0.003, "gap": 0.007}, "HSE06_valleys_above_conduction_edge_eV": {"Δ": [0.23, 0.23, 0.0], "X": [0.34, 0.34, 0.15], "L": [0.81, 0.81, 0.81, 0.81], "Γ": [1.9]}, "splitting_of_top_two_valence_bands_from_its_parents_under_this_strain_eV": 0.15, "small_cells_own_highest_level_above_the_valence_edge_eV": 0.033, "structure_before_relaxing": {"cell_A": [[7.99, 0.0, 0.0], [0.0, 7.99, 0.0], [0.0, 0.0, 10.988]], "symbols": ["Si", "Si", "Si", "Si", "Si", "Si", "Si", "Si", "Si", "Si", "Si", "Si", "Si", "Si", "Si", "Si", "Si", "Si", "Si", "Sn", "Si", "Sn", "Si", "Sn", "Si", "Si", "Si", "Si", "Si", "Si", "Sn", "Si"], "positions_A": [[0.0, 0.0, 0.687], [1.998, 0.0, 2.06], [1.998, 1.998, 3.434], [0.0, 1.998, 4.807], [0.0, 0.0, 6.181], [1.998, 0.0, 7.554], [1.998, 1.998, 8.928], [0.0, 1.998, 10.301], [0.0, 3.995, 0.687], [1.998, 3.995, 2.06], [1.998, 5.993, 3.434], [0.0, 5.993, 4.807], [0.0, 3.995, 6.181], [1.998, 3.995, 7.554], [1.998, 5.993, 8.928], [0.0, 5.993, 10.301], [3.995, 0.0, 0.687], [5.993, 0.0, 2.06], [5.993, 1.998, 3.434], [3.995, 1.998, 4.807], [3.995, 0.0, 6.181], [5.993, 0.0, 7.554], [5.993, 1.998, 8.928], [3.995, 1.998, 10.301], [3.995, 3.995, 0.687], [5.993, 3.995, 2.06], [5.993, 5.993, 3.434], [3.995, 5.993, 4.807], [3.995, 3.995, 6.181], [5.993, 3.995, 7.554], [5.993, 5.993, 8.928], [3.995, 5.993, 10.301]]}, "structure_after_relaxing": {"cell_A": [[7.99, 0.0, 0.0], [0.0, 7.99, 0.0], [0.0, 0.0, 10.999]], "symbols": ["Si", "Si", "Si", "Si", "Si", "Si", "Si", "Si", "Si", "Si", "Si", "Si", "Si", "Si", "Si", "Si", "Si", "Si", "Si", "Sn", "Si", "Sn", "Si", "Sn", "Si", "Si", "Si", "Si", "Si", "Si", "Sn", "Si"], "positions_A": [[0.022, -0.0, 0.688], [1.962, -0.016, 2.089], [1.883, 2.011, 3.317], [0.04, 2.011, 4.75], [0.131, -0.009, 6.032], [1.947, -0.039, 7.556], [1.886, 1.997, 8.835], [0.029, 2.025, 10.323], [0.043, 4.007, 0.712], [1.963, 4.008, 2.09], [1.976, 5.968, 3.437], [0.022, 5.975, 4.778], [0.025, 4.002, 6.128], [1.963, 4.027, 7.563], [1.967, 5.988, 8.972], [0.131, 5.984, 10.435], [3.975, -0.088, 0.812], [6.03, -0.037, 2.063], [6.11, 1.994, 3.343], [3.962, 2.007, 4.761], [3.849, -0.114, 6.164], [6.025, 0.069, 7.463], [6.119, 2.125, 8.925], [3.981, 2.018, 10.327], [3.96, 4.089, 0.838], [6.032, 4.03, 2.067], [6.016, 5.992, 3.465], [3.972, 5.964, 4.793], [3.98, 4.085, 6.258], [6.036, 3.941, 7.464], [5.998, 5.89, 9.078], [3.849, 5.981, 10.45]]}}, "superlattice_before_relaxing": {"cell_A": [[7.99, 0.0, 0.0], [0.0, 7.99, 0.0], [0.0, 0.0, 33.448]], "symbols": ["Ge", "Ge", "Ge", "Ge", "Ge", "Ge", "Ge", "Ge", "Ge", "Ge", "Ge", "Ge", "Ge", "Ge", "Ge", "Ge", "Ge", "Ge", "Ge", "Ge", "Ge", "Ge", "Ge", "Ge", "Ge", "Ge", "Ge", "Ge", "Ge", "Ge", "Ge", "Ge", "Ge", "Ge", "Ge", "Ge", "Ge", "Ge", "Ge", "Ge", "Ge", "Ge", "Ge", "Ge", "Ge", "Ge", "Ge", "Ge", "Si", "Si", "Si", "Si", "Si", "Si", "Si", "Si", "Si", "Si", "Si", "Si", "Si", "Si", "Si", "Si", "Si", "Si", "Si", "Sn", "Si", "Sn", "Si", "Sn", "Si", "Si", "Si", "Si", "Si", "Si", "Sn", "Si", "Si", "Si", "Si", "Si", "Si", "Si", "Si", "Si", "Si", "Si", "Si", "Sn", "Si", "Si", "Si", "Si"], "positions_A": [[7.99, 7.99, 0.706], [1.998, 7.99, 2.119], [1.998, 1.998, 3.531], [7.99, 1.998, 4.944], [7.99, 7.99, 6.356], [1.998, 7.99, 7.769], [1.998, 1.998, 9.181], [7.99, 1.998, 10.594], [7.99, 7.99, 12.006], [1.998, 7.99, 13.419], [1.998, 1.998, 14.831], [7.99, 1.998, 16.244], [7.99, 3.995, 0.706], [1.998, 3.995, 2.119], [1.998, 5.993, 3.531], [7.99, 5.993, 4.944], [7.99, 3.995, 6.356], [1.998, 3.995, 7.769], [1.998, 5.993, 9.181], [7.99, 5.993, 10.594], [7.99, 3.995, 12.006], [1.998, 3.995, 13.419], [1.998, 5.993, 14.831], [7.99, 5.993, 16.244], [3.995, 7.99, 0.706], [5.993, 7.99, 2.119], [5.993, 1.998, 3.531], [3.995, 1.998, 4.944], [3.995, 7.99, 6.356], [5.993, 7.99, 7.769], [5.993, 1.998, 9.181], [3.995, 1.998, 10.594], [3.995, 7.99, 12.006], [5.993, 7.99, 13.419], [5.993, 1.998, 14.831], [3.995, 1.998, 16.244], [3.995, 3.995, 0.706], [5.993, 3.995, 2.119], [5.993, 5.993, 3.531], [3.995, 5.993, 4.944], [3.995, 3.995, 6.356], [5.993, 3.995, 7.769], [5.993, 5.993, 9.181], [3.995, 5.993, 10.594], [3.995, 3.995, 12.006], [5.993, 3.995, 13.419], [5.993, 5.993, 14.831], [3.995, 5.993, 16.244], [0.022, 7.99, 17.638], [1.962, 7.974, 19.039], [1.883, 2.011, 20.267], [0.04, 2.011, 21.7], [0.131, 7.981, 22.982], [1.947, 7.951, 24.506], [1.886, 1.997, 25.785], [0.029, 2.025, 27.273], [0.043, 4.007, 17.662], [1.963, 4.008, 19.04], [1.976, 5.968, 20.387], [0.022, 5.975, 21.728], [0.025, 4.002, 23.078], [1.963, 4.027, 24.513], [1.967, 5.988, 25.922], [0.131, 5.984, 27.385], [3.975, 7.902, 17.762], [6.03, 7.953, 19.013], [6.11, 1.994, 20.293], [3.962, 2.007, 21.711], [3.849, 7.876, 23.114], [6.025, 0.069, 24.413], [6.119, 2.125, 25.875], [3.981, 2.018, 27.277], [3.96, 4.089, 17.788], [6.032, 4.03, 19.017], [6.016, 5.992, 20.415], [3.972, 5.964, 21.743], [3.98, 4.085, 23.208], [6.036, 3.941, 24.414], [5.998, 5.89, 26.028], [3.849, 5.981, 27.4], [0.022, 7.99, 28.637], [1.962, 7.974, 30.037], [1.883, 2.011, 31.265], [0.04, 2.011, 32.699], [0.043, 4.007, 28.661], [1.963, 4.008, 30.038], [1.976, 5.968, 31.386], [0.022, 5.975, 32.727], [3.975, 7.902, 28.761], [6.03, 7.953, 30.012], [6.11, 1.994, 31.292], [3.962, 2.007, 32.71], [3.96, 4.089, 28.787], [6.032, 4.03, 30.016], [6.016, 5.992, 31.413], [3.972, 5.964, 32.742]]}, "superlattice_after_relaxing": {"cell_A": [[7.99, 0.0, 0.0], [0.0, 7.99, 0.0], [0.0, 0.0, 33.448]], "symbols": ["Ge", "Ge", "Ge", "Ge", "Ge", "Ge", "Ge", "Ge", "Ge", "Ge", "Ge", "Ge", "Ge", "Ge", "Ge", "Ge", "Ge", "Ge", "Ge", "Ge", "Ge", "Ge", "Ge", "Ge", "Ge", "Ge", "Ge", "Ge", "Ge", "Ge", "Ge", "Ge", "Ge", "Ge", "Ge", "Ge", "Ge", "Ge", "Ge", "Ge", "Ge", "Ge", "Ge", "Ge", "Ge", "Ge", "Ge", "Ge", "Si", "Si", "Si", "Si", "Si", "Si", "Si", "Si", "Si", "Si", "Si", "Si", "Si", "Si", "Si", "Si", "Si", "Si", "Si", "Sn", "Si", "Sn", "Si", "Sn", "Si", "Si", "Si", "Si", "Si", "Si", "Sn", "Si", "Si", "Si", "Si", "Si", "Si", "Si", "Si", "Si", "Si", "Si", "Si", "Sn", "Si", "Si", "Si", "Si"], "positions_A": [[7.975, 7.998, 0.639], [1.974, 7.972, 2.095], [2.0, 2.001, 3.494], [7.991, 2.0, 4.925], [7.992, 8.006, 6.375], [2.001, 7.995, 7.788], [2.001, 1.997, 9.211], [7.993, 1.996, 10.631], [7.995, 7.988, 12.052], [2.004, 7.99, 13.477], [1.999, 1.991, 14.911], [7.984, 1.987, 16.336], [7.979, 3.996, 0.628], [1.974, 4.02, 2.09], [1.962, 5.994, 3.54], [7.993, 5.993, 4.993], [7.992, 3.981, 6.376], [2.001, 3.989, 7.789], [1.999, 5.991, 9.205], [7.993, 5.989, 10.63], [7.994, 3.992, 12.057], [2.004, 3.987, 13.481], [2.012, 5.99, 14.891], [7.978, 5.992, 16.269], [4.006, 7.869, 0.735], [6.013, 7.966, 2.119], [5.987, 2.002, 3.504], [3.992, 2.0, 4.93], [3.993, 7.992, 6.356], [5.989, 7.995, 7.787], [5.99, 1.997, 9.213], [3.994, 1.996, 10.629], [3.993, 7.992, 12.046], [5.989, 7.992, 13.46], [5.996, 1.987, 14.894], [4.006, 1.987, 16.333], [4.002, 4.125, 0.724], [6.013, 4.025, 2.108], [6.026, 5.993, 3.559], [3.99, 5.993, 4.931], [3.993, 3.996, 6.358], [5.989, 3.99, 7.787], [5.993, 5.992, 9.206], [3.994, 5.989, 10.63], [3.994, 3.988, 12.05], [5.99, 3.986, 13.47], [5.98, 5.994, 14.867], [4.01, 5.992, 16.329], [-0.005, 7.946, 17.672], [1.982, 7.954, 18.993], [1.879, 2.019, 20.195], [0.061, 2.012, 21.675], [0.142, 7.972, 22.945], [1.947, 7.949, 24.483], [1.884, 1.998, 25.757], [0.035, 2.032, 27.25], [-0.015, 4.026, 17.651], [1.981, 4.018, 18.94], [2.007, 5.953, 20.34], [0.03, 5.967, 21.672], [0.034, 4.005, 23.047], [1.962, 4.029, 24.492], [1.967, 5.988, 25.899], [0.14, 5.984, 27.369], [4.006, 7.984, 17.712], [6.016, 7.965, 19.027], [6.116, 1.991, 20.307], [3.943, 2.01, 21.68], [3.844, 7.879, 23.091], [6.03, 0.069, 24.383], [6.122, 2.128, 25.853], [3.976, 2.025, 27.255], [4.015, 3.99, 17.691], [6.016, 4.006, 19.022], [5.989, 5.985, 20.396], [3.969, 5.957, 21.736], [3.977, 4.079, 23.191], [6.04, 3.941, 24.389], [5.998, 5.889, 26.012], [3.84, 5.979, 27.384], [0.026, 7.998, 28.608], [1.955, 7.991, 30.024], [1.882, 1.991, 31.318], [-0.024, 1.997, 32.688], [0.057, 4.008, 28.652], [1.956, 4.006, 30.078], [1.965, 6.009, 31.395], [-0.009, 6.003, 32.726], [3.966, 7.907, 28.737], [6.031, 7.958, 29.966], [6.104, 2.001, 31.23], [4.015, 1.996, 32.711], [3.941, 4.091, 28.782], [6.032, 4.039, 29.974], [6.024, 6.0, 31.365], [4.001, 6.003, 32.689]]}, "run_times": ["r²SCAN+rVV10 relaxation of the 32-atom cell in our DFT code (32 atoms): 12 s on 16 vCPUs (Intel Xeon).", "HSE06 levels of the 32-atom cell in our DFT code (32 atoms): 17 s on 16 vCPUs (AMD EPYC).", "r²SCAN+rVV10 relaxation of a random cell of 256 atoms in our DFT code, 4 runs (256 atoms): 85 to 121 s each on 32 vCPUs (AMD EPYC, Intel Xeon).", "HSE06 levels of a random cell of 256 atoms in our DFT code, 3 runs (256 atoms): 14 to 17 s each on one H200.", "HSE06 levels of a random cell of 256 atoms in our DFT code (256 atoms): 18 s on one H100."]}